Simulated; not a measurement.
{"formula": "MnCo3B4", "space_group": "Pm", "property": "Bader charges", "method": {"name": "r²SCAN, with Bader's analysis of the density", "program": "our DFT code", "known_error": "In our tests on over 100 crystals, our DFT code's and VASP's mean charges of an element differed by 0.01 e in the median, and by about 0.3 e at most, in perchlorates, where our DFT code's match a calculation with all the electrons."}, "notes": ["Sites are numbered by element in the order of the structure's list, and are given only where an element's atoms differ by 0.05 e or more.", "A Bader charge is not an oxidation state: in a salt it's usually smaller, and in an alloy it also counts how the atoms share the space.", "Our own script averages the atoms' charges, and gives any maximum of the density on a bond between two like atoms of a non-metal or metalloid to those atoms.", "Electrons between the atoms, as in an electride, count as an atom's unless the density has a maximum there.", "The remaining notes are on the crystal's structure and ground state.", "r²SCAN puts the magnetic metals Cr, Fe and Co too low in energy beside many of their compounds, so one that has been made can seem unstable, most of all where that element is among its competing phases.", "r²SCAN can give a metal moments that are too large, or that the real one lacks, and can choose the wrong order."], "structure": {"cell": {"a": 3.936, "b": 3.002, "c": 5.294, "beta": 90.93}, "sites": [["Mn", "1a", 0, 0, 0], ["Co", "1a", 0.2485, 0, 0.4946], ["Co", "1b", 0.4947, 0.5, 0.1418], ["Co", "1b", 0.7524, 0.5, 0.6443], ["B", "1a", 0.4974, 0, 0.8478], ["B", "1a", 0.7454, 0, 0.3617], ["B", "1b", 0.2615, 0.5, 0.7788], ["B", "1b", 0.9909, 0.5, 0.2968]], "relaxed_in": "r²SCAN", "starting_structure": "a calculated one from the Open Quantum Materials Database"}, "values": {"mean_charges_e": {"Mn": 0.78, "Co": 0.24, "B": -0.38}, "charges_of_unlike_sites_e": {"B1": -0.41, "B2": -0.3, "B3": -0.38, "B4": -0.41}, "mean_basin_volumes_Å3": {"Mn": 8.4, "Co": 8.9, "B": 6.9}}, "ground_state": {"method": "r²SCAN", "program": "our DFT code", "energy_above_hull_meV_per_atom": 56, "magnetic_order": "ferromagnetic"}, "run_times": {"this_property": ["Our DFT code, r²SCAN single point with Bader charges (8 atoms, 1,440 k-points, spin-polarised): 89 s on 16 vCPUs (Intel Xeon)."]}}